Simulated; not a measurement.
{"formula": "Cu2Mn3Ti(PO4)6", "space_group": "P1", "property": "band gap", "method": {"name": "HSE06, without phonons or spin–orbit coupling", "program": "dft", "known_error": "In our tests on 44 magnetic insulators of 3d metals, HSE06 missed the measured gap, mostly an edge of absorption, by 0.7 eV on average, and was usually too wide."}, "notes": ["The least direct gap is taken within one spin.", "HSE06 can hold up moments and open a false gap in a compound that is really a metal, as many with one d electron or a mixed valence are.", "Coordinates of k are in the reciprocal axes of the conventional cell.", "The remaining notes are on the crystal's structure and ground state.", "r²SCAN binds monovalent Cu in oxides too weakly against divalent Cu and the metal, by about 0.1 eV for each Cu atom in our test against measurement. So it makes Cu₂O unstable against CuO and Cu, though the real one is stable.", "r²SCAN+U can choose the wrong magnetic order, or give one to a crystal that really has none.", "With a U, an order of the d orbitals can distort a crystal far more than it really does."], "caution": "The crystal's structure or ground state is in some doubt; see the notes after the results.", "values": {"band_gap_eV": 2.1, "gap_type": "indirect", "valence_top_at": "zone-boundary point k = (0.5, −0.5, 0)", "conduction_bottom_at": "zone-boundary point k = (0, 0.5, 0)", "least_direct_gap_eV": 2.2, "least_direct_gap_at": "zone-boundary point k = (0.5, −0.5, 0)", "sizes_of_the_largest_moments_within_atomic_spheres_μB": {"Mn": 3.29, "Cu": 0.81}}, "structure": {"cell": {"a": 8.116, "b": 8.362, "c": 8.446, "alpha": 116.45, "beta": 92.67, "gamma": 118.23}, "sites": [["Cu", "1a", 0, 0, 0], ["Cu", "1a", 0.4876, 0.9843, 0.4869], ["Mn", "1a", 0.354, 0.2829, 0.6421], ["Mn", "1a", 0.6257, 0.6929, 0.3308], ["Mn", "1a", 0.8463, 0.2733, 0.1331], ["Ti", "1a", 0.1298, 0.6973, 0.8375], ["P", "1a", 0.0261, 0.7673, 0.2332], ["P", "1a", 0.2453, 0.5105, 0.4547], ["P", "1a", 0.4319, 0.198, 0.9504], ["P", "1a", 0.5567, 0.7819, 0.0241], ["P", "1a", 0.7261, 0.4535, 0.5061], ["P", "1a", 0.9483, 0.2026, 0.7446], ["O", "1a", 0.0221, 0.4374, 0.8208], ["O", "1a", 0.0511, 0.8132, 0.0711], ["O", "1a", 0.0919, 0.3476, 0.2555], ["O", "1a", 0.1045, 0.1632, 0.6823], ["O", "1a", 0.1743, 0.6231, 0.603], ["O", "1a", 0.2231, 0.0033, 0.9129], ["O", "1a", 0.2236, 0.9103, 0.3891], ["O", "1a", 0.2972, 0.3803, 0.4987], ["O", "1a", 0.3884, 0.798, 0.9603], ["O", "1a", 0.4187, 0.6925, 0.4455], ["O", "1a", 0.4386, 0.176, 0.7595], ["O", "1a", 0.4476, 0.3959, 0.0933], ["O", "1a", 0.5445, 0.8009, 0.2123], ["O", "1a", 0.5474, 0.589, 0.8778], ["O", "1a", 0.5536, 0.2723, 0.5178], ["O", "1a", 0.5918, 0.1658, 0.0041], ["O", "1a", 0.6701, 0.5791, 0.4603], ["O", "1a", 0.7514, 0.0557, 0.5879], ["O", "1a", 0.7645, 0.9835, 0.0693], ["O", "1a", 0.7983, 0.3376, 0.3592], ["O", "1a", 0.8782, 0.8178, 0.3031], ["O", "1a", 0.8804, 0.6153, 0.7024], ["O", "1a", 0.9266, 0.1631, 0.9101], ["O", "1a", 0.9462, 0.5295, 0.1484]], "relaxed_in": "r²SCAN+U (U = 1.7 eV on Mn and 1.4 eV on Ti)", "starting_structure": "a calculated one from the Materials Project"}, "ground_state": {"method": "r²SCAN+U", "program": "dft", "energy_above_hull_meV_per_atom": 49, "band_gap_eV": 0.51, "magnetic_order": "ferrimagnetic", "kind_of_order_is_decided_in_this_method": false}, "notes_on_the_results": {"notes": ["Both edges belong to the majority spin.", "The remaining notes are on the crystal's structure and ground state.", "The crystal's relaxation began in space group R3 with 36 atoms in the primitive cell, and didn't keep that symmetry.", "The magnetic order is undecided, since the lowest states are too close to rank with confidence.", "The gap depends on the order: in r²SCAN+U and on the same k-points, another state, with opposed spins and no net moment, has a gap that is 0.15 eV wider."]}, "run_times": {"this_property": ["HSE06 single point with band energies (36 atoms, 3×3×3 k-mesh, bands at 8 k-points, spin-polarised): 2.7 min on 32 vCPUs (AMD EPYC)."]}}